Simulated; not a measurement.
{"formula": "Ca2LaAg2Sn2", "space_group": "R-3m", "property": "optical response and colour of a metal", "method": {"name": "r²SCAN", "program": "dft", "known_error": "In our tests on 21 metals, its reflectance near 633 nm missed the measured one by 4 percentage points in the median, but by 19 to 28 in copper, TiN and AuAl₂, and in an earlier test by 38 in VN."}, "notes": ["The spectrum is that of independent particles, without local fields or spin–orbit coupling. The free electrons' damping isn't calculated, but taken as 0.1 eV. The transitions between bands are smeared by 0.1 eV, and their lifetimes, which would smooth peaks and dips, are left out.", "A reflectance is a flat surface's at normal incidence, and the colour is that of its mirror reflection in daylight. They and ε are means over polarisations. The film is free-standing and has that mean ε, and the sunlight is AM1.5G. The sphere is far smaller than the wavelength, and a value for a range is a mean over photon energy. The dip is the lowest clear local minimum from 390 to 750 nm, and its place is only rough.", "r²SCAN puts the filled d bands of Ag too high, so any transitions from them begin too low, in a true metal by some tenths of an eV. r²SCAN misplaces the f levels of La, so the transitions from or to them are unreliable.", "The lowest plasmon is taken as the first energy at which ε₁ rises through zero with an ε₂ under 2, or under 5 if that zero is sharp. The strongest peak of energy loss can lie far higher. Over 8 eV ε₁ often grazes zero, so the plasmon can be many eV wide, and another zero could have counted. Its energy hasn't been tested against measurement."], "values": {"unscreened_plasma_energy_of_free_electrons_eV": 2.29, "least_unscreened_plasma_energy_over_polarisations_eV": 2.11, "polarisation_of_plasmon_and_onset": "along c", "lowest_plasmon_eV": 10.74, "interband_onset_eV": null, "reflectance_percent": {"450 nm": 43, "550 nm": 54, "633 nm": 46, "650 nm": 46}, "permittivity_at_633_nm": {"ε1": 6.9, "ε2": 16}, "dip_in_reflectance": {"wavelength_nm": 420, "reflectance_percent": 38}, "interband_ε2": {"0.5 eV": 15, "0.75 eV": 9.8, "1 eV": 11, "1.25 eV": 18, "1.5 eV": 21, "2 eV": 17, "3 eV": 9.7, "5 eV": 6.2}, "colour_CIELAB": {"L*": 77, "a*": -8, "b*": 8, "C*": 11}, "sunlight_absorbed_by_an_opaque_piece_percent": 53, "daylight_through_a_10_nm_film_percent": 24, "width_of_hyperbolic_range_eV": 0.0, "absorption_of_a_small_sphere_in_water_um2_per_um3": {"400 to 700 nm": 17, "700 to 1350 nm": 4.2}, "mean_interband_ε2_from_800_to_2500_nm": 14}, "structure": {"cell": {"a": 4.842, "c": 28.39}, "sites": [["Ca", "6c", 0, 0, 0.1296], ["La", "3a", 0, 0, 0], ["Ag", "6c", 0, 0, 0.4069], ["Sn", "6c", 0, 0, 0.2579]], "relaxed_in": "r²SCAN", "starting_structure": "a calculated one from the Alexandria database"}, "ground_state": {"method": "r²SCAN", "program": "dft", "energy_above_hull_meV_per_atom": 82, "magnetic_order": "none"}, "notes_on_the_results": {"notes": ["The free electrons' plasma energy is 2.29 eV (2.1 across c and 2.6 along c). The plasmon is given for light polarised along c, where the crystal conducts best. That polarisation's ε₁ first rises through zero at 0.56 eV, but with an ε₂ of 14 that is too damped to count as a plasmon. The lowest zero that is sharp, or has little loss, is the plasmon at 10.74 eV.", "Up to 8 eV, the mean ε₂ of the transitions between bands has local peaks of 21 at 1.6 eV and 22 at 2.2 eV. For light polarised along c, the ε₂ of the transitions between bands is already over 1 at 0.3 eV, the lowest energy that is looked at, so no onset is given. A clear window, in which it stays under 1 just above the plasmon, is looked for only where the plasmon lies under 5 eV.", "At 633 nm, depending on the polarisation, it reflects 47% across c and 44% along c, a contrast of 3 points.", "The absorption of a small sphere of it in water has no strong, clear peak between 0.5 and 5 eV, but rises to 83 μm² per μm³ by 5 eV. The sphere's plasmon needs ε₁ near −3.5 and a small ε₂.", "From 0.42 eV to 0.55 eV, ε₁ is negative for one polarisation and positive for another, and that is the widest of several such stretches. But to count as hyperbolic it has to be larger in size than ε₂ in both, and no such range is 0.05 eV wide. Within that stretch it comes nearest at 0.52 eV, where ε is 3.3 + 20i across c and −2.7 + 14i along c."]}, "run_times": {"this_property": ["r²SCAN single point with independent-particle optics (7 atoms, 392 k-points, 125 bands, k·p interpolation between the k-points): 1.7 min on 4 vCPUs (Intel Xeon)."]}}